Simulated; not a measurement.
{"formula": "AcGaRuO6", "space_group": "P-31c", "property": "orbital make-up of the electronic states", "method": {"name": "r²SCAN, with Löwdin's projections of the states", "program": "our DFT code", "known_error": "In our tests on 61 crystals, our DFT code and VASP agreed within 0.05 eV on a centre and 1 point on a share nine times in ten, but another choice of orbitals often changes a share by 10 to 60% of itself, and typically moves a centre by 0.1 eV, or by 0.3 for an early metal's d and 0.7 for a metal's p."}, "notes": ["Our DFT code projects the states on free atoms' orbitals, made orthogonal by Löwdin's method, and our own script averages over energy, so counts and shares are approximate.", "A shell's centre is the mean energy of the middle 80% of its filled states, over all its element's atoms, and its marks are the means around their 10% and 90% points. Its count includes its share of the bonds, so a formally empty shell has one too.", "What a shell has below the lowest energy that is counted, as in the 2s bands of N, O and F, is left out, so its count can be short.", "Energies are from the valence-band top, and states are counted down to −12 eV, or −17 for Ga 4s. A shell may have gaps between its marks, so its centre is a mean and needn't be a level. Weight in a distant band can pull a mark far out, and the centre too.", "The shares of the highest filled and the lowest empty state are means over any states that are degenerate with them. Those within 0.3 eV can differ, since a flatter band nearby can outweigh that state.", "The rest of the states lies in shells that aren't named, such as most elements' outer s, or in no orbital, as between the atoms. Most metals' empty p shells aren't projected on, so their neighbours' counts and shares take in part of that weight.", "The d shell of Ac is wide enough to take in part of the neighbours' states, so its weight in the filled states can be too high.", "The f shell of Ac is empty in the free atom, so its count is mixed in from other states, and its weight in the filled states depends much on the projection.", "The values leave out spin–orbit coupling.", "The remaining notes are on the crystal's structure and ground state.", "The magnetic orders were compared without spin–orbit coupling, which is strong on Ru, and can change which is lowest.", "r²SCAN can choose the wrong magnetic order, or give one to a crystal that really has none."], "caution": "The crystal's structure or ground state is in some doubt; see the notes after the results.", "values": {"filled_shells": {"Ga 4s": {"electrons_per_atom": 0.5, "centre_eV": -5.64, "lower_mark_eV": -6.8, "upper_mark_eV": -2.9}, "Ga 4p": {"electrons_per_atom": 0.7, "centre_eV": -4.05, "lower_mark_eV": -6.1, "upper_mark_eV": -1.7}, "Ac 6d": {"electrons_per_atom": 0.9, "centre_eV": -3.21, "lower_mark_eV": -5.9, "upper_mark_eV": -1.1}, "Ac 5f": {"electrons_per_atom": 0.4, "centre_eV": -2.63, "lower_mark_eV": -5.5, "upper_mark_eV": -0.8}, "Ru 4d": {"electrons_per_atom": 5.4, "centre_eV": -4.66, "lower_mark_eV": -6.4, "upper_mark_eV": -0.6}, "O 2p": {"electrons_per_atom": 4.7, "centre_eV": -2.76, "lower_mark_eV": -5.7, "upper_mark_eV": -0.9}}, "shares_within_0.3_eV_of_the_valence_band_top_percent": {"O 2p": 56, "Ru 4d": 36, "Ac 6d": 2, "Ac 5f": 1, "Ga 4p": 1, "the rest": 3}, "shares_within_0.3_eV_of_the_conduction_band_bottom_percent": {"O 2p": 50, "Ru 4d": 42, "Ac 6d": 2, "Ac 5f": 1, "Ga 4p": 1, "the rest": 4}, "shares_of_the_highest_filled_state_percent": {"O 2p": 59, "Ru 4d": 35, "Ac 6d": 1, "Ga 4p": 1, "Ac 5f": 1, "the rest": 2}, "shares_of_the_lowest_empty_state_percent": {"Ru 4d": 46, "O 2p": 44, "Ac 6d": 3, "Ga 4s": 2, "Ga 4p": 1, "Ac 5f": 1, "the rest": 5}}, "structure": {"cell": {"a": 5.165, "c": 10.64}, "sites": [["Ga", "2c", "1/3", "2/3", 0.25], ["Ac", "2b", 0, 0, 0], ["Ru", "2d", "2/3", "1/3", 0.25], ["O", "12i", 0.0085, 0.3903, 0.6471]], "relaxed_in": "r²SCAN", "starting_structure": "a calculated one from the Alexandria database"}, "ground_state": {"method": "r²SCAN", "program": "our DFT code", "energy_above_hull_meV_per_atom": 42, "magnetic_order": "antiferromagnetic"}, "notes_on_the_results": {"notes": ["The remaining notes are on the crystal's structure and ground state.", "In its magnetic order, a distortion strains the crystal by up to 2.4% and shifts atoms by up to 0.08 Å, which is averaged out in the structure that is given.", "The ground state's band edges weren't searched for again with spin–orbit coupling, so its gap with that may be too wide.", "Without a U, the gap in r²SCAN of a compound with moments on an open d shell can be several times too narrow."]}, "run_times": {"this_property": ["Our DFT code, r²SCAN single point with density of states (36 atoms, 72 k-points, 462-point k-mesh for the density of states, spin-polarised): 23 min on 16 vCPUs (Intel Xeon)."]}}